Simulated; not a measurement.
{"step": "Al(N(CH3)2)I2* → Al(N(CH3)2)I* + I*", "face": "η₂-CuAl(001)", "about": "Part of a network of reactions for the thermal atomic layer deposition of CuAl on itself. The slab was cut from the crystal at rev-vdW-DF2's lattice (a = 12.064, b = 4.085, c = 6.914 Å), and is 11.3 Å thick, with its lowest 70% of atoms held and Al and Cu outermost. That cell is monoclinic, with β = 124.9°. In rev-vdW-DF2 it had the lowest surface energy of 43 endings of 6 low-index faces that aren't polar, each in its smallest cell, at chemical potentials midway between those of the film's equilibria with its two neighbouring solids. In rev-vdW-DF2's tests of this slab with Cl, CO and an adatom, a finer k-mesh than the energies' moved an energy of adsorption by up to 0.02 eV (1.6%), a wider cell (where the site was the same) by 0.01 eV (1.1%), and more held layers by 0.05 eV (3.6%), where the percentages are of those energies' mean size. The film is taken to be this form of the crystal, though it may grow in another, or be amorphous.", "method": "Plane-wave PAW DFT in our DFT code. rev-vdW-DF2 made the structures and vibrations, from starts that learned potentials proposed, and r²SCAN+rVV10, optB88-vdW and RPBE are single points on those structures. optB88-vdW is close kin to rev-vdW-DF2, so their agreement shows little, and RPBE has no dispersion, so it binds large fragments too weakly. A star marks what is adsorbed. Each fragment is alone in its cell on a clean face, where a film that grows is crowded and rough. Energies are electronic, with no zero-point energy unless they say so. The slab is Al60Cu55, with its lowest 80 atoms held, in a cell of 1.23 nm² by 30 Å, with a dipole correction. Its k-mesh is 2×2 shifted for structures and 3×3 shifted for energies, which are extrapolated from a Gaussian smearing of 0.2 eV. Each energy had a search for lower electronic states. rev-vdW-DF2's also tested for a magnet, and the other methods have spin only where it found one. Wavenumbers are with the slab held still, so by the reduced mass the stretch of a bond to one of its atoms is too low, by up to about half where that atom is much the lighter. Reactants and products are each at their lowest found, and apart, from runs that aren't among those timed here. Free molecules and solids were relaxed in rev-vdW-DF2 too, in cells and meshes of their own, and each method has one cutoff for them and the slab. Atoms count as bonded within 1.22 times the sum of their covalent radii plus 0.1 Å, and hollows of different stacking aren't told apart.", "search": "The learned potential PET-MAD began 18 scans and 40 guesses with the bonds half made, and refined the lowest, which it also tried at 24 other places. Another learned potential climbed from 32 copies of the lowest tops. DFT tried 2 of the lowest paths, and a lower one may exist. Moves between sites and conformers are taken to be faster than the step. One calculator jumped between all these structures, which is the likely cause of any warning on its trajectory's energy.", "known_errors": ["Against 15 barriers of small molecules on Ru, Rh, Ir and NiAl, derived from measurements (three are those of functionals that match molecular beams, one of them RPBE), the mean absolute error was 0.41 eV (46% of the mean size) in rev-vdW-DF2, 0.50 (55%) in r²SCAN+rVV10, 0.35 (39%) in optB88-vdW and 0.16 (18%) in RPBE. On average rev-vdW-DF2 put the 7 from the gas 0.56 eV (77%) too low, the 5 splittings on the surface 0.29 eV (31%) too low and the 3 recombinations 0.28 eV (22%) too high. In rev-vdW-DF2, 29 differences between them of over 0.2 eV (0.87 on average) were 58% off, and 86% had the right sign. So rev-vdW-DF2 missed our pass mark (0.2 eV and 25%, with differences under 50% off and 85% right in sign). RPBE met it. Trends between faces are barely tested. No measured case had a halogen, a precursor or a large ligand, or was on Mo or a silicide.", "In all 26 whole reactions that were checked against tabulated enthalpies (of metal halides, carbonyls and RuO₄), all four methods put the way from the gaseous precursor to the film too far uphill, by a mean 1.6 to 1.9 eV a molecule (47% to 57% of the mean size). Their spread doesn't show this error, and how it's shared among the steps is unknown.", "A random 162 steps were searched again on PET-MAD alone, about three times as hard and from another seed. In rev-vdW-DF2 its top was over 0.1 eV lower (about 14% of a typical barrier) in 24, and that much higher in 11. Only 10 of the lower ones were converged saddles that lead to the products, and those were at most 0.5 eV lower.", "As a test of the program alone, VASP made r²SCAN+rVV10 single points on the same structures for 1099 steps of smaller fragments without spin. Its barriers differed from our DFT code's by a mean 0.004 eV (0.6% of their mean size), and by at most 0.03."], "outcome": "The top is a saddle that was converged on DFT's forces, with a negative curvature along its mode. DFT relaxations from its two sides gave the structures before and after it. Those could stop at 0.05 eV/Å, so either may be a shelf and no true minimum.", "top_above_the_reactants_eV": {"rev-vdW-DF2": 0.31, "r²SCAN+rVV10": 0.38, "optB88-vdW": 0.29, "RPBE": 0.31, "range": "0.09 eV, 28% of their mean size (0.09 eV without RPBE)"}, "top_above_the_free_molecule_eV": {"rev-vdW-DF2": -2.5, "r²SCAN+rVV10": -2.6, "optB88-vdW": -2.62, "RPBE": -1.18, "range": "1.44 eV, 65% of their mean size (0.12 eV without RPBE)", "signs": "agree"}, "reaction_energy_eV": {"rev-vdW-DF2": -0.17, "r²SCAN+rVV10": -0.06, "optB88-vdW": -0.19, "RPBE": -0.19, "range": "0.13 eV, 85% of their mean size (0.13 eV without RPBE)", "signs": "agree"}, "rates": {"about": "By transition-state theory, at kT/h over the highest in free energy of the top and the two sides, with no tunnelling, diffusion or count of equivalent paths. Where two fragments meet, a constant is per site, and is to be multiplied by both coverages. The adsorbate's atoms vibrate harmonically on a rigid slab, with imaginary modes and those under 50 cm⁻¹ raised to that, which understates the entropy of what is loosely bound.", "°C": [200, 300, 400], "forward": {"rev-vdW-DF2_zero_point_change_to_the_top_eV": -0.02, "rev-vdW-DF2_prefactor_over_the_top_at_300_°C_per_s": "3.6e+12", "log10_rate_constant_per_s": {"rev-vdW-DF2": [9.4, 10.0, 10.4], "r²SCAN+rVV10": [8.7, 9.4, 9.8], "optB88-vdW": [9.7, 10.2, 10.6], "RPBE": [9.4, 10.0, 10.4], "range": [1.0, 0.8, 0.8], "range_without_RPBE": [1.0, 0.8, 0.8]}}, "backward": {"rev-vdW-DF2_zero_point_change_to_the_top_eV": -0.01, "rev-vdW-DF2_prefactor_over_the_top_at_300_°C_per_s": "1.8e+12", "log10_rate_constant_per_s": {"rev-vdW-DF2": [7.3, 8.1, 8.8], "r²SCAN+rVV10": [7.6, 8.4, 9.0], "optB88-vdW": [7.2, 8.1, 8.7], "RPBE": [7.0, 8.0, 8.6], "range": [0.6, 0.4, 0.4], "range_without_RPBE": [0.4, 0.3, 0.3]}}, "from_the_gas": {"about": "Of an ideal gas that is trapped at every collision, and then either leaves or takes this step, on 15 sites a nm².", "collisions_per_site_and_s_at_10_Pa": [4500.0, 4100.0, 3800.0], "log10_chance_per_collision": {"rev-vdW-DF2": [0.0, 0.0, 0.0], "r²SCAN+rVV10": [0.0, 0.0, 0.0], "optB88-vdW": [0.0, 0.0, 0.0], "RPBE": [0.0, 0.0, 0.0], "range": [0.0, 0.0, 0.0], "range_without_RPBE": [0.0, 0.0, 0.0]}}}, "in_rev-vdW-DF2": {"apart": {"Al(N(CH3)2)I2*": "Al to 2 Al and 1 Cu; N to 1 Al; I to 1 Al", "Al(N(CH3)2)I*": "Al to 3 Al and 2 Cu; N to 1 Al", "I*": "I to 2 Al"}, "along_the_path": {"before": {"eV_against_the_top_on_the_structures_mesh": -0.26, "parting_Al1–I11_Å": 2.73, "bonded": "Al to 1 Al and 1 Cu; N to 1 Al; I to 1 Al"}, "top": {"eV_against_the_top_on_the_structures_mesh": 0.0, "parting_Al1–I11_Å": 4.02, "bonded": "Al to 2 Al and 1 Cu; N to 1 Al; I to 1 Al"}, "after": {"eV_against_the_top_on_the_structures_mesh": -0.03, "parting_Al1–I11_Å": 4.78, "bonded": "Al to 2 Al and 1 Cu; N to 1 Al; I to 2 Al"}}, "at_the_top": {"bonds_to_the_slab_Å": {"Al1–Cu(s)": [2.31], "Al1–Al(s)": [2.81, 3.04], "N6–Al(s)": [2.02], "I11–Al(s)": [2.67]}, "own_bonds_Å": {"Al1–N6": 1.97, "C2–N6": 1.48, "N6–C7": 1.48, "Al1–I12": 2.52}, "bader_charge_e": -0.57, "bader_charges_e": {"Al1": 1.74, "C2": 0.28, "N6": -1.51, "C7": 0.28, "I11": -0.7, "I12": -0.71}, "work_function_eV": {"clean": 4.09, "with_it": 4.37}, "d_band_centre_of_the_bonded_atoms_when_clean_eV": -3.45, "largest_move_of_a_slab_atom_Å": 0.42, "wavenumbers_cm-1": "21i 12 27 33 67 90 97 108 138 186 201 243 255 277 325 398 463 502 882 1010 1074 1087 1136 1202 1383 1409 1415 1431 1433 1448 2897 2899 2965 2968 2976 2986", "structure_Å": "Al1 0.00 0.00 2.15; C2 -1.97 -1.99 2.73; H3 -1.24 -2.66 2.25; H4 -1.75 -1.98 3.81; H5 -2.98 -2.40 2.58; N6 -1.87 -0.62 2.17; C7 -2.83 0.25 2.89; H8 -3.86 -0.11 2.73; H9 -2.77 1.28 2.52; H10 -2.62 0.25 3.97; I11 1.67 -3.64 2.56; I12 0.69 0.85 4.41; Al(s) -1.94 -0.43 0.16; Cu(s) 0.67 -0.16 -0.05; Al(s) -0.43 2.05 -0.06; Al(s) 1.63 -2.47 0.17"}}, "notes": ["No barrier was sought between the gas and its adsorbed state."], "run_times": ["a search for a fragment's poses with the learned potential PET-MAD (127 atoms): 1,086 s on 16 vCPUs (Intel Xeon).", "a search for a step's saddles with the learned potential PET-MAD (127 atoms): 1,261 s on 16 vCPUs (AMD EPYC).", "rev-vdW-DF2 search for a saddle and its ends in our DFT code, with the learned potential PET-MAD choosing the steps, 2 runs (127 atoms): 534 to 1,402 s each on 16 vCPUs (AMD EPYC, Intel Xeon).", "rev-vdW-DF2 relaxation of a slab in our DFT code (115 atoms): 109 s on 16 vCPUs (Intel Xeon).", "rev-vdW-DF2 single point on a slab in our DFT code, with a search for lower electronic states, 3 runs (115 to 127 atoms): 36 to 875 s each on 16 vCPUs (AMD EPYC, Intel Xeon).", "r²SCAN+rVV10 single point on a slab in our DFT code, with a search for lower electronic states, 2 runs (115 to 127 atoms): 228 to 337 s each on 16 vCPUs (AMD EPYC, Intel Xeon).", "optB88-vdW single point on a slab in our DFT code, with a search for lower electronic states, 2 runs (115 to 127 atoms): 92 to 135 s each on 16 vCPUs (AMD EPYC, Intel Xeon).", "RPBE single point on a slab in our DFT code, with a search for lower electronic states, 2 runs (115 to 127 atoms): 55 to 85 s each on 16 vCPUs (AMD EPYC).", "searches for saddles and their ends with a learned potential, and not DFT (127 atoms): 42 s on one shared H100.", "rev-vdW-DF2 force constants of an adsorbate by finite differences in our DFT code, 2 runs (127 atoms): 1,041 to 1,586 s each on 16 vCPUs (AMD EPYC, Intel Xeon)."]}